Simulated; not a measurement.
{"formula": "La3AlCrS7", "space_group": "P2_1", "property": "lattice thermal conductivity", "of": {"temperature_K": 600}, "method": {"name": "the phonons' Boltzmann equation with three-phonon, four-phonon and isotope scattering but none by spins, and wave-like tunnelling between branches, on forces from r²SCAN", "program": "The DFT code, phono3py 4.13 and FourPhonon 1.3, with our own scripts for the force constants", "known_error": "In our test of r²SCAN near 300 K on 7 crystals with such strongly damped phonons, it was typically a factor of 1.4 from the measured value, and mostly too low. None of those was a metal or a magnet, or held hydrogen."}, "notes": ["The crystal is taken as perfectly ordered, and any mixing of its elements on one kind of site, as in a solid solution, would usually lower the conductivity, and greatly if their masses differ widely.", "The conductivity is a mean over directions, for the perfect lattice as it is at 0 K, whether or not that survives to this temperature.", "The force constants were fitted to the forces in 142 randomly displaced supercells, with Born charges found by perturbation theory with PBEsol+U, on the crystal as relaxed in that, with a U of 2.8 eV on Cr.", "The forces are those of the ferrimagnetic state that was calculated, at 0 K. Heat that the spins carry is left out, and so is their scattering of phonons. That scattering would lower the lattice's part, above all where the spins are disordered. In our test at 300 K, MnF₂, MnO and MnTe, and NiO and Fe₂O₃ with a U, came out at 0.7 to 1.4 times their measured conductivities, but Cr₂O₃ at 3.4 times.", "The strongest bonds set the cubic forces' share, which says little of a loosely held atom.", "The carriers' medians are weighted by the heat that each mode carries, and that of the free path needn't be the product of the other two. These medians follow whichever modes still carry the heat, so more scattering can raise them.", "Branches are counted from the lowest at each wavevector.", "The phonons' mesh has 105 wavevectors, and a listed mode's share of the heat is that of all its equivalent wavevectors together. The modes nearest Γ also stand for the longer waves that the mesh misses, so their shares, and those of the lowest frequencies, depend on the mesh.", "Tunnelling between branches is in the conductivity, and is left out of the shares of the heat and of the medians.", "The grains' walls are taken to scatter every phonon. The values by axis within one grain have the bulk crystal's tunnelling.", "An element's sites are numbered in the order in which the structure lists them.", "The heat capacity and the diffusivity too are the vibrations' alone.", "Wavevectors q are in the reciprocal axes of the conventional cell.", "The remaining notes are on the crystal's structure and ground state.", "r²SCAN can choose the wrong magnetic order, or give one to a crystal that really has none."], "caution": "Some of these results are doubtful; see the notes after them.", "structure": {"cell": {"a": 10.283, "b": 6.082, "c": 17.649, "beta": 90.1}, "sites": [["La", "2a", 0.0046, 0, 0.131], ["La", "2a", 0.0548, 0.4975, 0.3178], ["La", "2a", 0.2017, 0.4884, 0.5634], ["La", "2a", 0.3012, 0.9906, 0.9368], ["La", "2a", 0.4429, 0.9922, 0.1811], ["La", "2a", 0.4902, 0.4922, 0.3674], ["Al", "2a", 0.2483, 0.9126, 0.4178], ["Al", "2a", 0.2502, 0.4144, 0.0836], ["Cr", "2a", 0.2493, 0.2779, 0.7512], ["Cr", "2a", 0.2503, 0.7775, 0.7497], ["S", "2a", 0.0598, 0.4958, 0.7077], ["S", "2a", 0.0611, 0.7654, 0.4606], ["S", "2a", 0.0922, 0.9951, 0.8248], ["S", "2a", 0.0972, 0.2673, 0.0074], ["S", "2a", 0.218, 0.2694, 0.1996], ["S", "2a", 0.2233, 0.0322, 0.6392], ["S", "2a", 0.2473, 0.2773, 0.4169], ["S", "2a", 0.2471, 0.7785, 0.0834], ["S", "2a", 0.2801, 0.5316, 0.8617], ["S", "2a", 0.2818, 0.7684, 0.3022], ["S", "2a", 0.4057, 0.7684, 0.4911], ["S", "2a", 0.4098, 0.5579, 0.6786], ["S", "2a", 0.4379, 0.0584, 0.7941], ["S", "2a", 0.4391, 0.2697, 0.0425]], "relaxed_in": "r²SCAN", "starting_structure": "a calculated one from the Materials Project"}, "values": {"conductivity_W_per_m_K": 0.65, "conductivity_by_axis_W_per_m_K": {"a": 0.59, "b": 0.73, "c": 0.63}, "isotopically_pure_conductivity_W_per_m_K": 0.65, "conductivity_in_100_nm_grains_W_per_m_K": 0.6, "conductivity_by_axis_within_one_100_nm_grain_W_per_m_K": {"a": 0.54, "b": 0.69, "c": 0.56}, "frequency_below_which_heat_is_carried_in_100_nm_grains_cm-1": {"50%": 32, "90%": 95}, "percent_of_heat_by_the_lowest_three_branches_in_100_nm_grains": 68, "lattice_thermal_diffusivity_mm2_per_s": 0.37, "isochoric_heat_capacity_MJ_per_m3_K": 1.76, "heat_carriers": {"median_free_path_nm": 14, "median_speed_km_per_s": 2.5, "median_lifetime_ps": 5.3, "percent_of_heat_capacity_that_carries_half_the_heat": 0.24}, "frequency_below_which_heat_is_carried_cm-1": {"50%": 31, "90%": 82}, "percent_of_heat_by_frequency_cm-1": {"0 to 20": 17, "20 to 40": 51, "40 to 60": 18, "60 to 80": 4, "80 to 100": 2, "100 to 120": 2, "120 to 140": 1, "140 to 160": 1, "over 160": 4}, "percent_of_heat_by_branch": {"1": 26, "2": 28, "3": 19, "4": 4, "5": 7, "6": 1, "7 to 144": 16}, "modes_that_carry_the_most_heat": [{"branch": 3, "at": "q = (0, 0, 1/3)", "equivalent_wavevectors": 2, "frequency_cm-1": 31, "speed_km_per_s": 4.5, "lifetime_ps": 8.4, "percent_of_heat": 6.8}, {"branch": 2, "at": "q = (1/5, 0, 0)", "equivalent_wavevectors": 2, "frequency_cm-1": 19, "speed_km_per_s": 2.8, "lifetime_ps": 18, "percent_of_heat": 5.2}, {"branch": 1, "at": "q = (0, 0, 1/3)", "equivalent_wavevectors": 2, "frequency_cm-1": 17, "speed_km_per_s": 2.8, "lifetime_ps": 16, "percent_of_heat": 4.8}, {"branch": 3, "at": "q = (0, 1/7, 0)", "equivalent_wavevectors": 2, "frequency_cm-1": 32, "speed_km_per_s": 3.9, "lifetime_ps": 6.2, "percent_of_heat": 4.7}, {"branch": 2, "at": "q = (0, 0, 1/3)", "equivalent_wavevectors": 2, "frequency_cm-1": 18, "speed_km_per_s": 2.7, "lifetime_ps": 16, "percent_of_heat": 4.6}, {"branch": 5, "at": "q = (0, 1/7, 1/3)", "equivalent_wavevectors": 4, "frequency_cm-1": 46, "speed_km_per_s": 3.9, "lifetime_ps": 3.4, "percent_of_heat": 4.1}, {"branch": 3, "at": "q = (1/5, 0, 0)", "equivalent_wavevectors": 2, "frequency_cm-1": 31, "speed_km_per_s": 4.2, "lifetime_ps": 5.3, "percent_of_heat": 3.7}, {"branch": 1, "at": "q = (1/5, 1/7, 0)", "equivalent_wavevectors": 4, "frequency_cm-1": 23, "speed_km_per_s": 2.3, "lifetime_ps": 8.0, "percent_of_heat": 3.1}], "heat_capacity_weighted_anharmonic_linewidth_percent_of_frequency": 7.3, "cubic_forces_at_classical_thermal_displacements_percent_of_harmonic": 26, "four_phonon_percent_of_heat_carrying_phonons_scattering": 15, "tunnelling_percent_of_conductivity": 52}, "ground_state": {"method": "r²SCAN", "program": "dft", "energy_above_hull_meV_per_atom": 0, "magnetic_order": "ferrimagnetic", "kind_of_order_is_decided_in_this_method": false}, "notes_on_the_results": {"notes": ["The conductivity would be 9% higher without four-phonon scattering, and unchanged in the relaxation-time approximation.", "Our own correction for the longest sound waves, which phono3py's mesh samples poorly, gives 12% of the conductivity.", "Tunnelling isn't calculated again for the mean values without four-phonon scattering, with one isotope of each element and in grains, but is held at 0.34 W/(m K).", "By the fitted force constants, the lowest optical mode at Γ is 42 cm⁻¹, with 73% of its kinetic energy on La (19% on La1 and 16% on La6) and 22% on S; and the lowest mode of the waves that double the cell, at q = (0, 0, 1/2), is 25 cm⁻¹, with 59% of its kinetic energy on La (12% on La4 and 12% on La1) and 30% on S. Under 40 cm⁻¹ the fit can be off by tens of cm⁻¹, and can hide a weak instability.", "At 600 K its phonons are strongly damped. Heat then also shifts their frequencies, which is left out, and can change the value by a third or more.", "A separate calculation of its harmonic spectrum, by frozen waves, found no imaginary mode at its own wavevectors.", "The remaining notes are on the crystal's structure and ground state.", "The crystal's relaxation began in space group P6_3 with 24 atoms in the primitive cell, and didn't keep that symmetry.", "The magnetic order is undecided, since the states that were compared may fill their orbitals differently. Its opposed Cr moments are equal, as in an antiferromagnet, and it counts as ferrimagnetic only because no symmetry relates their sites.", "Against the structure on which the magnetic orders were first compared, the lowest one's relaxation shifts atoms by up to 0.22 Å.", "Without a U, the gap in r²SCAN of a compound with moments on an open d shell can be several times too narrow."]}, "run_times": {"this_property": ["Drawing of randomly displaced supercells: 11 s on 4 vCPUs (AMD EPYC).", "r²SCAN single point, 138 runs (spin-polarised): from 63 s (144 atoms, 2 k-points) to 6.3 min (240 atoms, 2 k-points) on 16 vCPUs (AMD EPYC), summing to 6.6 h.", "r²SCAN single point, 8 runs (240 atoms, spin-polarised): from 3.7 min (3 k-points) to 11 min (2×2×2 k-mesh) on 32 vCPUs, summing to 52 min.", "PBEsol+U single point, 3 runs (48 atoms, spin-polarised): from 31 s (12 k-points) to 1.7 min (40 k-points) on 16 vCPUs (AMD EPYC), summing to 2.8 min.", "PBEsol+U search for the lowest filling of the orbitals (48 atoms, 4 k-points, spin-polarised, light settings): 4.9 min on 4 vCPUs (AMD EPYC).", "PBEsol+U relaxation (48 atoms, 12 k-points, spin-polarised, 7 steps): 83 s on 16 vCPUs (AMD EPYC).", "PBEsol+U single point with band energies, 2 runs (48 atoms, 40 k-points, spin-polarised): 3.1 min (bands at 36 k-points) and 3.2 min (bands at 47 k-points) on 16 vCPUs (AMD EPYC).", "PBEsol+U DFPT permittivity and Born charges with their ground state (48 atoms, 24 k-points, 64-point k-mesh for the field's response in a reduced basis, spin-polarised): 20 min on 32 vCPUs (AMD EPYC).", "phono3py and FourPhonon, phonon Boltzmann transport with three-phonon scattering and randomly sampled four-phonon processes, after a fit of force constants to given forces (48 atoms, 105 three-phonon q-points): 1.9 h on 16 vCPUs (Intel Xeon).", "Together these used 178 vCPU-hours."]}}